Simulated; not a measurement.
{"formula": "CsGdS2", "space_group": "P6_3/mmc", "property": "infrared spectrum", "method": {"name": "r²SCAN+rVV10, from the harmonic vibrations at Γ and the Born charges, with those charges from Berry phases, and with the electronic permittivity in HSE06", "program": "dft", "known_error": "In our tests of r²SCAN on 200 measured infrared and Raman lines of 41 crystals, half of the frequencies were within 1.6% and nine in ten within 7%, soft ones worst, but no intensity was compared with a measurement; none of those tests was on a magnet."}, "notes": ["By symmetry, the optical modes are A1g + E1g + 2E2g, seen in Raman spectra alone; 2A2u + 2E1u, seen in infrared spectra alone; and 2B1g + 2B2u + 2E2u, seen in neither.", "Only a few kinds of bond are examined in naming a mode's motion, so it may also stretch others.", "The magnetic order has less symmetry than the atoms, and the modes are averaged over its domains, so any splitting that it causes is left out.", "The lines are at their harmonic, transverse frequencies. Stability away from Γ wasn't calculated. Intensities are areas, averaged over directions and for a mole of the formula as it's written. A relative one has the largest as 100, and is null where symmetry forbids the line. Brackets give the direction of the field that is absorbed. Only the main shares of the kinetic energy are given.", "The remaining notes are on the crystal's structure and ground state.", "The gap in r²SCAN+rVV10 is typically 20 to 30% too narrow, by our tests.", "r²SCAN+rVV10 can choose the wrong magnetic order, or give one to a crystal that really has none."], "caution": "Some of these results are doubtful; see the notes after them.", "values": {"infrared_active_lines": 4, "strongest_line_cm-1": 173, "its_intensity_km_per_mol": 1123, "total_intensity_km_per_mol": 1446, "highest_polar_longitudinal_frequency_cm-1": 288, "lines": [{"frequency_cm-1": 38, "symmetry": "E2u", "relative_intensity": null, "raman_active": false, "kinetic_energy": "Gd 78%, S 22%"}, {"frequency_cm-1": 50, "symmetry": "E2g", "relative_intensity": null, "raman_active": true, "kinetic_energy": "Cs 99%"}, {"frequency_cm-1": 62, "symmetry": "E1u (⊥ c)", "relative_intensity": 0, "raman_active": false, "kinetic_energy": "Cs 61%, Gd 35%"}, {"frequency_cm-1": 74, "symmetry": "B2u", "relative_intensity": null, "raman_active": false, "kinetic_energy": "Gd 79%, S 21%"}, {"frequency_cm-1": 91, "symmetry": "B1g", "relative_intensity": null, "raman_active": false, "kinetic_energy": "Cs 97%"}, {"frequency_cm-1": 107, "symmetry": "A2u (∥ c)", "relative_intensity": 5, "raman_active": false, "kinetic_energy": "Cs 62%, Gd 25%"}, {"frequency_cm-1": 171, "symmetry": "E2u", "relative_intensity": null, "raman_active": false, "kinetic_energy": "S 78%, Gd 22%", "motion": "stretches Gd–S"}, {"frequency_cm-1": 173, "symmetry": "E1u (⊥ c)", "relative_intensity": 100, "raman_active": false, "kinetic_energy": "S 78%, Gd 21%", "motion": "stretches Gd–S"}, {"frequency_cm-1": 207, "symmetry": "E1g", "relative_intensity": null, "raman_active": true, "kinetic_energy": "S 100%", "motion": "stretches Gd–S"}, {"frequency_cm-1": 208, "symmetry": "E2g", "relative_intensity": null, "raman_active": true, "kinetic_energy": "S 99%", "motion": "stretches Gd–S"}, {"frequency_cm-1": 231, "symmetry": "A2u (∥ c)", "relative_intensity": 24, "raman_active": false, "kinetic_energy": "S 70%, Gd 30%", "motion": "stretches Gd–S"}, {"frequency_cm-1": 270, "symmetry": "A1g", "relative_intensity": null, "raman_active": true, "kinetic_energy": "S 100%", "motion": "stretches Gd–S"}, {"frequency_cm-1": 275, "symmetry": "B1g", "relative_intensity": null, "raman_active": false, "kinetic_energy": "S 97%"}, {"frequency_cm-1": 284, "symmetry": "B2u", "relative_intensity": null, "raman_active": false, "kinetic_energy": "S 79%, Gd 21%", "motion": "stretches Gd–S"}]}, "structure": {"cell": {"a": 4.104, "c": 16.028}, "sites": [["Cs", "2c", "1/3", "2/3", 0.25], ["Gd", "2a", 0, 0, 0], ["S", "4f", "1/3", "2/3", 0.5924]], "relaxed_in": "r²SCAN+rVV10", "starting_structure": "a measured one from the Crystallography Open Database"}, "ground_state": {"method": "r²SCAN+rVV10", "program": "dft", "energy_above_hull_meV_per_atom": 0, "magnetic_order": "antiferromagnetic"}, "notes_on_the_results": {"notes": ["Those differ slightly, which adds to the error of any difference between the runs, and can by itself fail a check.", "The field's k-mesh was a little too coarse. So HSE06's response is corrected by half of the change that PBEsol shows from that mesh to a converged one, since HSE06's electronic permittivity changed by about that share in our tests. Uncorrected, the mean electronic permittivity is 4.47. In our tests HSE06's electronic permittivity was 5% below the measured one in MnO, and 7 to 25% below PBEsol+U's in four oxides.", "The Born charges, as means over directions and each element's atoms, are 1.40 for Cs, 3.57 for Gd and −2.48 for S. A line's dipole needn't follow from the mean Born charges, since their principal values run from 1.04 to 2.10 for Cs and from 2.07 to 4.32 for Gd."]}, "run_times": {"this_property": ["r²SCAN+rVV10 finite-difference Γ-point phonons with their ground state (16 atoms, 30 k-points, spin-polarised): 3.8 min on 16 vCPUs (Intel Xeon).", "r²SCAN+rVV10 single point with Berry-phase polarisation, 10 runs (16 atoms, 56 k-points, spin-polarised): 12 to 67 s each on 16 vCPUs (Intel Xeon), summing to 5.5 min.", "HSE06 single point (16 atoms, 12 k-points, spin-polarised): 28 s on 16 vCPUs (Intel Xeon).", "HSE06 DFPT permittivity and Born charges with their ground state (16 atoms, 12 k-points, spin-polarised): 18 min on 32 vCPUs (Intel Xeon).", "PBEsol single point, 2 runs (16 atoms, spin-polarised): 17 s (24 k-points) and 53 s (100 k-points) on 4 vCPUs (Intel Xeon).", "PBEsol single point with band energies, 2 runs (16 atoms, 100 k-points, spin-polarised): 12 s (bands at 8 k-points) and 16 s (bands at 45 k-points) on 16 vCPUs (Intel Xeon).", "PBEsol DFPT permittivity and Born charges with their ground state (16 atoms, 12 k-points, spin-polarised): 73 s on 16 vCPUs (Intel Xeon).", "PBEsol DFPT permittivity and Born charges with their ground state (16 atoms, 30 k-points, further k-points of its own for the field's response, spin-polarised): 74 s on 16 vCPUs (Intel Xeon).", "Together these used 13 vCPU-hours."]}}